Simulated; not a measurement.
{"formula": "SrMgPaN3", "space_group": "P2_1/m", "property": "Bader charges", "method": {"name": "r²SCAN, with Bader's analysis of the density", "program": "our DFT code", "known_error": "In our tests on over 100 crystals, our DFT code's and VASP's mean charges of an element differed by 0.01 e in the median, and by about 0.3 e at most, in perchlorates, where our DFT code's match a calculation with all the electrons."}, "notes": ["Sites are numbered by element in the order of the structure's list, and are given only where an element's atoms differ by 0.05 e or more.", "A Bader charge is not an oxidation state: in a salt it's usually smaller, and in an alloy it also counts how the atoms share the space.", "Our own script averages the atoms' charges, and gives any maximum of the density on a bond between two like atoms of a non-metal or metalloid to those atoms.", "The values leave out spin–orbit coupling.", "The remaining notes are on the crystal's structure and ground state.", "Few compounds of Pa have been made, so a missing competing phase is likelier than usual.", "The gap in r²SCAN is typically 20 to 30% too narrow, by our tests.", "With spin–orbit coupling a gap in r²SCAN is usually too narrow, so it needn't be nearer the real one than the gap without."], "values": {"mean_charges_e": {"Sr": 1.48, "Mg": 1.67, "Pa": 2.49, "N": -1.88}, "charges_of_unlike_sites_e": {"N1": -2.13, "N2": -1.77, "N3": -1.73}, "mean_basin_volumes_Å3": {"Sr": 18.3, "Mg": 6.2, "Pa": 17.1, "N": 19.8}}, "structure": {"cell": {"a": 6.387, "b": 3.627, "c": 8.922, "beta": 102.19}, "sites": [["Sr", "2e", 0.1444, 0.25, 0.1927], ["Mg", "2e", 0.8365, 0.25, 0.4431], ["Pa", "2e", 0.368, 0.25, 0.8327], ["N", "2e", 0.043, 0.25, 0.6588], ["N", "2e", 0.5473, 0.25, 0.2853], ["N", "2e", 0.707, 0.25, 0.0083]], "relaxed_in": "r²SCAN", "starting_structure": "a calculated one from the Alexandria database"}, "ground_state": {"method": "r²SCAN", "program": "our DFT code", "energy_above_hull_meV_per_atom": 69, "magnetic_order": "none"}, "run_times": {"this_property": ["Our DFT code, r²SCAN single point with Bader charges (12 atoms, 168 k-points): 45 s on 4 vCPUs (Intel Xeon)."]}}